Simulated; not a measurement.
{"formula": "RuPt5", "space_group": "P4/mmm", "property": "electric field gradients and quadrupole couplings", "method": {"name": "r²SCAN", "program": "dft", "known_error": "These runs use's own PAW data, which differ from the ground state's."}, "notes": ["The gradients are for atoms at rest. Vzz is the tensor's principal value of largest size. A coupling is the size of eQVzz/h, for the isotope's tabulated quadrupole moment Q (Stone, IAEA, INDC(NDS)-0833, 2021). A site's number counts its element's sites in the structure's order.", "Spin–orbit coupling is left out, which can move the gradients at and beside Pt. In our tests it moved some heavy elements' by next to nothing, and Bi's in Bi₂Se₃ by over half."], "caution": "Some of these results are doubtful; see the notes after them.", "structure": {"cell": {"a": 2.754, "c": 11.849}, "sites": [["Ru", "1a", 0, 0, 0], ["Pt", "1d", 0.5, 0.5, 0.5], ["Pt", "2g", 0, 0, 0.3292], ["Pt", "2h", 0.5, 0.5, 0.1571]], "relaxed_in": "r²SCAN", "starting_structure": "a calculated one from the Alexandria database"}, "values": {"sites": {"Ru": {"Vzz_1e21_V_per_m2": -1.53, "asymmetry": 0.0, "isotope": "101Ru", "quadrupole_coupling_size_MHz": 17.0, "highest_NQR_line_MHz": 5.1}, "Pt1": {"Vzz_1e21_V_per_m2": -2.24, "asymmetry": 0.0, "Vzz_axis": "along c"}, "Pt2": {"Vzz_1e21_V_per_m2": 0.66, "asymmetry": 0.0, "Vzz_axis": "along c"}, "Pt3": {"Vzz_1e21_V_per_m2": -0.37, "asymmetry": 0.0, "Vzz_axis": "along c"}}}, "ground_state": {"method": "r²SCAN", "program": "dft", "energy_above_hull_meV_per_atom": 6, "magnetic_order": "none"}, "notes_on_the_results": {"notes": ["At Pt1, a coarser mesh of k-points changes the gradient by 5%.", "At Pt3, a coarser mesh of k-points changes the gradient by 12%.", "By Löwdin's projections in the DFT code, Pt1's d orbitals hold 8.97 electrons, and dxy + dx²−y² − (dxz + dyz)/2 − dz² is −0.05, with z along the axis of Vzz; Pt2's d orbitals hold 8.96 electrons, and dxy + dx²−y² − (dxz + dyz)/2 − dz² is −0.03, with z along the axis of Vzz; Pt3's d orbitals hold 8.86 electrons, and dxy + dx²−y² − (dxz + dyz)/2 − dz² is +0.02, with z along the axis of Vzz. These counts move charge from anions to cations, so they compare only between sites with like neighbours, and to about 0.03 electron. A positive imbalance makes Vzz more positive, but uneven p orbitals, which aren't counted, often outweigh it.", "The gradient at Pt1, Pt2 and Pt3 is what is left of large parts that cancel.", "At Ru, a coarser mesh of k-points may change the gradient by up to a quarter, or by 0.04 × 10²¹ V/m² where it is small.", "We haven't compared a gradient at Pt1, Pt2 and Pt3 with measurement, so the known error doesn't cover it."]}, "run_times": {"this_property": ["r²SCAN single point with electric field gradients (6 atoms, 4,410 k-points): 91 s on 4 vCPUs (Intel Xeon).", "r²SCAN single point with electric field gradients on a coarser k-mesh as a check (6 atoms, 2,048 k-points): 33 s on 4 vCPUs (Intel Xeon).", "r²SCAN single point (6 atoms, 972 k-points): 22 s on 4 vCPUs (AMD EPYC).", "Together these used 9.7 vCPU-minutes."]}}